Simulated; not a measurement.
{"title": "Cl• breaking the last Si–Ge back bond of (*Ge)SiCl₃, from the Si side, on Si₀.₅Ge₀.₅(100)-(2×1), with one Cl on each dimer atom (after 2 Cl₂), at site 4", "sort": "a radical's attack on the last back bond", "process": "chemical etching, by neutral molecules or atoms in a vacuum, with no ions, light or solvent", "equation": "(*Ge)SiCl₃ + Cl(g) → *Ge• + SiCl₄(g)", "notation": "A star marks an atom that is bound to the rest of the solid, a dot a dangling bond, and (g) one molecule or atom in the gas.", "surface": "Si₀.₅Ge₀.₅(100)-(2×1), with one Cl on each dimer atom. The surface had already been through (*Ge)₂(*GeCl)SiCl + Cl₂(g) → (*Ge)₂SiCl₂ + *GeCl₂. Then came (*Ge)₂SiCl₂ + Cl₂(g) → (*Ge)SiCl₃ + *GeCl. Each earlier step gave the lowest such product that a search found, whatever its barrier.", "molecules": ["Cl, chlorine atom"], "series": [{"series": "A radical breaks one of a surface atom's bonds (the surface: Si₀.₅Ge₀.₅(100)-(2×1), with one Cl on each dimer atom; the site: 4; the bond: to *Ge (a back bond); the atom's end groups: Cl₃; the atom's bonds to the solid: 1; the atom that the radical attacks: the reacting one; the earlier steps: 2 × Cl₂)", "what_changes": "the etchant", "here": "Cl"}, {"series": "A radical breaks one of a surface atom's bonds (the etchant: Cl; the atom's end groups: Cl₃; the atom's bonds to the solid: 1; the atom that the radical attacks: the reacting one; the earlier steps: 2 × Cl₂; the kind of bond: one to the solid)", "what_changes": "the surface and its site", "here": "Si₀.₅Ge₀.₅(100)-(2×1), with one Cl on each dimer atom; site 4; (*Ge)SiCl₃; bond to *Ge (a back bond)"}, {"series": "A radical breaks one of a surface atom's bonds (the etchant: Cl; the surface: Si₀.₅Ge₀.₅(100)-(2×1), with one Cl on each dimer atom; the site: 4; the atom's end groups at first: Cl; the atom that the radical attacks: the reacting one; the kind of bond: one to the solid; the earlier steps' gas: Cl₂)", "what_changes": "the number of earlier steps on that atom, and where an atom has unlike bonds the one that breaks", "here": "2, (*Ge)SiCl₃, bond to *Ge (a back bond)"}, {"series": "A radical breaks one of a surface atom's bonds (the etchant: X; the surface: Si₀.₅Ge₀.₅(100)-(2×1), with one X on each dimer atom; the site: atom 53, (*Ge)SiX₃; the bond: to *Ge (a back bond); the atom's end groups: X₃; the atom's bonds to the solid: 1; the atom that the radical attacks: the reacting one; the earlier steps: 2 × X₂)", "what_changes": "the halogen X", "here": "Cl"}], "method": {"slab": "The slab was cut from the bulk crystal, with 7 atomic layers and an H-capped back. The lowest 2 layers and their H are held. For this record DFT relaxed all but the 32 held atoms of the slab's 84 (Ge₂₈Si₂₈H₁₆Cl₁₂), in a periodic cell of 11.07 by 11.07 Å at 90° (1.22 nm²) that is 27.5 Å high.", "dft": "Plane-wave PAW DFT, with a cutoff of 510 eV (around which the plane waves fade out), a 2×2 mesh of k-points shifted from Γ by 0.5 and 0.5 of a step, Gaussian smearing of 0.01 eV and a dipole correction. Each gas is one molecule in a box, at the same cutoff. Structures were converged on r²SCAN+rVV10's own forces, to 0.03 eV/Å unless a doubt says otherwise, by our optimiser, in which a learned potential only chooses the next point. Each energy is then a single point with a search for lower electronic states, magnetic ones included. The values in HSE06-D3(BJ), rev-vdW-DF2 and RPBE are such single points on r²SCAN+rVV10's structures, and not those methods' own minima or saddles. RPBE has no dispersion term, so can put a state that dispersion binds, as it does a large adsorbed molecule, far too high.", "search": "Paths were searched with the potential PET-MAD (PET-MAD-S 1.6, learned from r²SCAN without spin), with D3(BJ) added. From 1 choice of reacting atoms it relaxed 95 poses with the bonds half made, tried to climb from 1 of them to saddles, and drove the bonds from 10 other starts, and found 11 paths, repeats included. 2 of the lowest paths were then tried in DFT. The record gives one that runs downhill from the gas if there is one, and otherwise the lowest, preferring those without side reactions. Each saddle has a negative curvature in DFT, and was followed down on both sides. A lower path, or another reaction altogether, may exist. Any barrier between the gas and the path's start wasn't searched for in DFT. Beside those counts, a second search from 21 new starts, with another learned potential, offered DFT one further path. The path that is given came from it. Paths that begin after some other reaction were refused. The lowest product was also sought by a second search, from new starts. In a further try DFT led the etchant to the bond along 5 open lines, which PET-MAD had helped to choose. On a line, one of the etchant's atoms was held near points 0.2 Å apart while the rest relaxed roughly, and was then let go. Saddles were sought freely from the humps of any line that ended as asked. Of 5 starts, 5 gave the step's new bonds with no other change, and none took the etchant to another atom or bond. That gave no sound path that is over 0.1 eV lower.", "clusters": "A value “on a cluster” is the slab's in HSE06-D3(BJ), plus the named method's less HSE06-D3(BJ)'s on H12Cl5Ge3Si3, which is cut from each structure around the reacting atoms, with H on its 12 cut bonds. A gas is its own cluster. Those runs are the DFT code's, all-electron and scalar-relativistic, with the functionals in x2c-TZVPPall with added diffuse functions, and with no counterpoise correction. Whatever the cluster leaves out, such as most of a molecule's binding by dispersion, stays the hybrid's. As a test of the cut, the change from r²SCAN+rVV10 to HSE06-D3(BJ) in the barrier differs by 0.05 eV between cluster and slab, or 14% of that value.", "zero_point_terms": "They are harmonic, from the vibrations of 11 atoms at and around the reacting bonds, with all the others held.", "warnings": "The optimiser's points go through the program's interface for dynamics, which can warn of a trajectory's energy whenever the search jumps to an unrelated structure. A real change of electronic state at a given structure shows against its single point, and is then listed as a doubt."}, "known_errors": ["For five abstractions of H from silanes and germane by H or Br atoms in the gas, whose measured activation energies are 0.03 to 0.22 eV, r²SCAN+rVV10 and HSE06-D3(BJ) gave no barrier, and CCSD(T) on r²SCAN+rVV10's paths was 67% too low, so all missed our mark. The highest step of one atom's removal didn't predict the measured activation energies of eight whole etches of Si and SiO₂, and missed our mark. Three of those, all by halogens or their atoms, had a stage for which no path to a stable product was found, and the other five were off by 0.8 eV on average (about 80%).", "In a random 44 steps with a whole barrier, a harder search from another seed moved that by a mean 0.04 eV (3%), and lowered no highest saddle by over 0.05 eV, but in two it found only a barrier 0.3 or 0.5 eV (5 or 48%) higher. Of eight with a partial or stray path, it lowered one by 1.05 eV (75% of those barriers' mean). Of 11 with no barrier, it gave a saddle in one. ", "Energies are electronic ones, extrapolated to no smearing, with no zero-point, thermal or entropy terms and no spin–orbit coupling. They hold for this slab and coverage, and the slab's size wasn't varied for this case.", "A surface that earlier steps prepared may not be in its lowest form. ", "The earlier steps leave the group in a pit, where its neighbours' new atoms can press on it, and its leaving relieves that strain. ", "A radical's barrier depends on the side from which it comes, and even a harder search can miss the best side. "], "doubts": ["Semilocal DFT spreads an unpaired electron too widely, which usually lowers a radical's barriers, and can remove them.", "Spin–orbit coupling is left out. It lowers a free halogen atom more than a bound one, so energies from the gas are too low, slightly for Cl and most for I.", "The alloy is one random arrangement, with each layer half Ge and every dimer Si–Ge, whereas Ge gathers at a real face.", "Some of these results are doubtful; see the notes after them."], "reacting_bonds": {"mechanism_searched": "The radical binds to the reacting Si atom, and the bond parts. An attack on the bond's other atom is another step.", "site_and_mechanism": "directly", "bonds_to_form": ["Si53–Cl85"], "bonds_to_break": ["Si53–Ge45"]}, "outcome": "One saddle was found on the path.", "values": [{"quantity": "barrier", "definition": "The energy of the saddle less that of the path's start.", "eV": {"r²SCAN+rVV10": 0.39, "HSE06-D3(BJ)": 0.55, "rev-vdW-DF2": 0.33, "RPBE": 0.45, "ωB97M-V on a cluster": 0.72}, "agreement": "The slab's 3 methods with dispersion span 0.22 eV, or 56% of r²SCAN+rVV10's value.", "zero_point_term_to_add_eV": {"r²SCAN+rVV10": 0.0}}, {"quantity": "saddle's energy from the gas", "definition": "The energy of the saddle less that of the reactants apart. It's negative where the saddle lies below the gas's level.", "eV": {"r²SCAN+rVV10": -0.01, "HSE06-D3(BJ)": 0.24, "rev-vdW-DF2": -0.19, "RPBE": 0.26, "ωB97M-V on a cluster": 0.43}, "agreement": "The slab's 3 methods with dispersion disagree on the sign, and span 0.43 eV.", "zero_point_term_to_add_eV": {"r²SCAN+rVV10": 0.01}}, {"quantity": "reverse barrier", "definition": "The energy of the saddle less that of the path's end.", "eV": {"r²SCAN+rVV10": 4.67, "HSE06-D3(BJ)": 4.77, "rev-vdW-DF2": 4.33, "RPBE": 5.93, "ωB97M-V on a cluster": 5.1}, "agreement": "The slab's 3 methods with dispersion span 0.44 eV, or 9% of r²SCAN+rVV10's value.", "zero_point_term_to_add_eV": {"r²SCAN+rVV10": -0.02}}, {"quantity": "adsorption energy", "definition": "The energy of the path's start less that of the reactants apart. It's negative where the gas binds, before it reacts. Only places near the reacting sites were searched.", "eV": {"r²SCAN+rVV10": -0.4, "HSE06-D3(BJ)": -0.31, "rev-vdW-DF2": -0.52, "RPBE": -0.19, "ωB97M-V on a cluster": -0.29}, "agreement": "The slab's 3 methods with dispersion agree on the sign, and span 0.21 eV, or 53% of r²SCAN+rVV10's value. RPBE, without dispersion, has the same sign as r²SCAN+rVV10.", "zero_point_term_to_add_eV": {"r²SCAN+rVV10": 0.01}}, {"quantity": "reaction energy", "definition": "The energy of the products apart less that of the reactants apart. It's negative where the step releases energy. The surface after was relaxed from this path's end, and may not be in its lowest form.", "eV": {"r²SCAN+rVV10": -4.36, "HSE06-D3(BJ)": -4.13, "rev-vdW-DF2": -4.22, "RPBE": -5.86, "ωB97M-V on a cluster": -4.29}, "agreement": "The slab's 3 methods with dispersion agree on the sign, and span 0.23 eV, or 5% of r²SCAN+rVV10's value. RPBE, without dispersion, has the same sign as r²SCAN+rVV10.", "zero_point_term_to_add_eV": {"r²SCAN+rVV10": 0.02}}, {"quantity": "reaction energy before anything leaves", "definition": "The energy of the path's end less that of the reactants apart.", "eV": {"r²SCAN+rVV10": -4.68, "HSE06-D3(BJ)": -4.53, "rev-vdW-DF2": -4.52, "RPBE": -5.67, "ωB97M-V on a cluster": -4.66}, "agreement": "The slab's 3 methods with dispersion agree on the sign, and span 0.16 eV, or 3% of r²SCAN+rVV10's value. RPBE, without dispersion, has the same sign as r²SCAN+rVV10.", "zero_point_term_to_add_eV": {"r²SCAN+rVV10": 0.03}}, {"quantity": "desorption energy of what leaves", "definition": "The energy of the products apart less that of the path's end. It includes the surface's relaxation afterwards, and no barrier to it was searched for.", "eV": {"r²SCAN+rVV10": 0.32, "HSE06-D3(BJ)": 0.4, "rev-vdW-DF2": 0.3, "RPBE": -0.19, "ωB97M-V on a cluster": 0.38}, "agreement": "The slab's 3 methods with dispersion agree on the sign, and span 0.10 eV, or 31% of r²SCAN+rVV10's value. RPBE, without dispersion, has the opposite sign to r²SCAN+rVV10.", "zero_point_term_to_add_eV": {"r²SCAN+rVV10": -0.01}}], "rate_constants": {"about": "log₁₀ of rates in s⁻¹ over one saddle at one site, by harmonic transition-state theory. Each takes its method's energies, and r²SCAN+rVV10's quantum vibrations of the atoms that the zero-point terms cover, with those under 50 cm⁻¹ raised to that. The spread is that of the methods with dispersion. It isn't the whole error, since tunnelling, other paths, anharmonic motion and the other atoms' entropy are left out. None is given where a barrier is too low for the theory, or from a molecule that the method binds by under 3kT. They haven't been checked against measurements, and aren't rates of growth or etching.", "tables": [{"of": "From the gas over the saddle. It's for a free site and an ideal gas at 1 Torr, and holds while adsorbed molecules mostly desorb again. None is given where they would mostly fill the site.", "rates": [{"celsius": 25, "log10_per_second": {"r²SCAN+rVV10": 4.2, "HSE06-D3(BJ)": 0.1, "rev-vdW-DF2": null, "RPBE": -0.4, "ωB97M-V on a cluster": -3.3}}, {"celsius": 250, "log10_per_second": {"r²SCAN+rVV10": 4.2, "HSE06-D3(BJ)": 1.9, "rev-vdW-DF2": null, "RPBE": 1.7, "ωB97M-V on a cluster": 0.0}}, {"celsius": 600, "log10_per_second": {"r²SCAN+rVV10": 4.3, "HSE06-D3(BJ)": 2.9, "rev-vdW-DF2": null, "RPBE": 2.8, "ωB97M-V on a cluster": 1.8}}]}, {"of": "From the path's start over the saddle. The molecule can desorb instead, so this doesn't rank gases by how readily they react.", "rates": [{"celsius": 25, "log10_per_second": {"r²SCAN+rVV10": 5.8, "HSE06-D3(BJ)": 3.1, "rev-vdW-DF2": 6.8, "RPBE": 4.8, "ωB97M-V on a cluster": 0.2}, "spread_in_decades": 6.6}, {"celsius": 250, "log10_per_second": {"r²SCAN+rVV10": 8.7, "HSE06-D3(BJ)": 7.1, "rev-vdW-DF2": 9.2, "RPBE": 8.1, "ωB97M-V on a cluster": 5.5}, "spread_in_decades": 3.7}, {"celsius": 600, "log10_per_second": {"r²SCAN+rVV10": 10.2, "HSE06-D3(BJ)": 9.3, "rev-vdW-DF2": 10.5, "RPBE": null, "ωB97M-V on a cluster": 8.3}, "spread_in_decades": 2.2}]}, {"of": "Backwards from the path's end over the saddle. The molecule can desorb instead, so this doesn't rank gases by how readily they react.", "rates": [{"celsius": 25, "log10_per_second": {"r²SCAN+rVV10": -67.0, "HSE06-D3(BJ)": -68.7, "rev-vdW-DF2": -61.2, "RPBE": null, "ωB97M-V on a cluster": -74.2}, "spread_in_decades": 13.0}, {"celsius": 250, "log10_per_second": {"r²SCAN+rVV10": -33.2, "HSE06-D3(BJ)": -34.1, "rev-vdW-DF2": -29.9, "RPBE": null, "ωB97M-V on a cluster": -37.3}, "spread_in_decades": 7.4}, {"celsius": 600, "log10_per_second": {"r²SCAN+rVV10": -15.2, "HSE06-D3(BJ)": -15.8, "rev-vdW-DF2": -13.2, "RPBE": null, "ωB97M-V on a cluster": -17.6}, "spread_in_decades": 4.4}]}]}, "notes": ["A separate search over sites and conformers found no product of this equation alone that lies more than 0.05 eV below this path's."], "states": {"about": "All of these are r²SCAN+rVV10's, unless a key names another method. An atom's number is its place in the cell, and a bonded neighbour is any atom within about 1.3 times the sum of the covalent radii, which at a saddle can be a mere contact. Energies count from the surface before the step, with any arriving gas far away. An imaginary wavenumber is from DFT's curvature along a direction that the optimiser's model gave, so its size is a lower limit. Bader's charges are left out where their basins were doubtful, and on a slab with covalent bonds between like atoms, where their signs can mislead. Löwdin's are on another scale, and are too positive by the electrons that their orbitals miss, as their mean shows. Atoms' moments are Hirshfeld's. A slab's gap and edges are those of the whole thin slab at its k-points, surface states and underside included, so they aren't the material's own. Those points omit Γ, so they can overstate even the slab's gap, and serve only to compare states. Where a molecule has no bound empty level, its LUMO is a state of its box. The dipole is the whole cell's, and is positive where its positive end is on top.", "in_order": [{"state": "the surface before the step", "is": "a minimum", "lengths_Å": {"Si53–Ge45": 2.55}, "bonded_neighbours_Å": {"Ge45": "Si37 2.47, Si40 2.52, Si53 2.55, Ge52 2.48", "Si53": "Cl83 2.07, Cl77 2.07, Cl81 2.09, Cl84 2.68, Ge45 2.55"}, "loewdin_charges_e": {"Ge45": -0.06, "Si53": 0.89, "mean of all atoms": 0.04}, "gap_eV": {"r²SCAN+rVV10": 1.56, "HSE06-D3(BJ)": 1.99}, "band_edges_from_the_vacuum_eV": {"r²SCAN+rVV10": {"highest_filled": -6.48, "lowest_empty": -4.92}, "HSE06-D3(BJ)": {"highest_filled": -6.77, "lowest_empty": -4.78}}, "dipole_e_Å": -1.0}, {"state": "the arriving gas", "is": "an atom of Cl", "bonded_neighbours_Å": {"Cl85": "none"}, "loewdin_charges_e": {"Cl85": 0.01, "mean of all atoms": 0.01}, "moments_muB": {"molecule": 1.0, "Cl85": 1.0}}, {"state": "the path's start", "is": "a minimum", "energy_eV": -0.4, "lengths_Å": {"Si53–Cl85": 4.26, "Si53–Ge45": 2.55}, "bonded_neighbours_Å": {"Ge45": "Si37 2.47, Si40 2.51, Si53 2.55, Ge52 2.48", "Si53": "Cl83 2.06, Cl77 2.06, Cl81 2.08, Cl84 2.69, Ge45 2.55", "Cl85": "none"}, "loewdin_charges_e": {"Ge45": -0.05, "Si53": 0.9, "Cl85": -0.21, "mean of all atoms": 0.04}, "moments_muB": {"cell": 1.0, "Cl85": 0.71, "Cl76": 0.16}, "gap_eV": {"r²SCAN+rVV10": 0.82, "HSE06-D3(BJ)": 1.37}, "dipole_e_Å": -1.34}, {"state": "the saddle", "is": "a saddle", "energy_eV": -0.01, "lengths_Å": {"Si53–Cl85": 2.94, "Si53–Ge45": 2.7}, "angles_deg": {"Ge45–Si53–Cl85": 135}, "imaginary_wavenumber_per_cm": 254, "bonded_neighbours_Å": {"Ge45": "Si37 2.49, Si40 2.54, Si53 2.70, Ge52 2.51", "Si53": "Cl83 2.02, Cl77 2.05, Cl81 2.06, Ge45 2.70", "Cl85": "none"}, "loewdin_charges_e": {"Ge45": -0.06, "Si53": 0.97, "Cl85": -0.31, "mean of all atoms": 0.04}, "moments_muB": {"cell": 1.0, "Cl85": 0.51, "Cl76": 0.12}, "gap_eV": {"r²SCAN+rVV10": 0.26, "HSE06-D3(BJ)": 0.52}, "dipole_e_Å": -1.29}, {"state": "the path's end", "is": "a minimum", "energy_eV": -4.68, "lengths_Å": {"Si53–Cl85": 2.02, "Si53–Ge45": 6.63}, "bonded_neighbours_Å": {"Ge45": "Si37 2.39, Si40 2.42, Ge52 2.44", "Si53": "Cl81 2.02, Cl85 2.02, Cl83 2.02, Cl77 2.02", "Cl85": "Si53 2.02"}, "loewdin_charges_e": {"Ge45": -0.01, "Si53": 1.17, "Cl85": -0.2, "mean of all atoms": 0.04}, "moments_muB": {"cell": -1.0, "Ge45": -0.47}, "gap_eV": {"r²SCAN+rVV10": 0.83, "HSE06-D3(BJ)": 1.18}, "dipole_e_Å": -0.94, "other_bonds_since_the_reactants": "Si53–Cl84 parted"}, {"state": "the surface after the step", "is": "a minimum", "bonded_neighbours_Å": {"Ge45": "Si37 2.39, Si40 2.42, Ge52 2.44"}, "loewdin_charges_e": {"Ge45": -0.01, "mean of all atoms": 0.04}, "moments_muB": {"cell": -1.0, "Ge45": -0.47}, "gap_eV": {"r²SCAN+rVV10": 0.82, "HSE06-D3(BJ)": 1.17}, "band_edges_from_the_vacuum_eV": {"r²SCAN+rVV10": {"highest_filled": -5.99, "lowest_empty": -5.17}, "HSE06-D3(BJ)": {"highest_filled": -6.21, "lowest_empty": -5.05}}, "dipole_e_Å": -0.93}, {"state": "the leaving gas", "is": "a molecule of SiCl₄", "lengths_Å": {"Si53–Cl85": 2.02}, "bonded_neighbours_Å": {"Si53": "Cl77 2.02, Cl85 2.02, Cl83 2.02, Cl81 2.02", "Cl85": "Si53 2.02"}, "loewdin_charges_e": {"Si53": 1.19, "Cl85": -0.2, "mean of all atoms": 0.08}, "homo_lumo_gap_eV": {"r²SCAN+rVV10": 7.08, "HSE06-D3(BJ)": 7.89}}]}, "structures": {"about": "Positions in Å of the reacting groups and the atoms that hold them, with the vacuum along +z. The minima and saddles are r²SCAN+rVV10's. The slab is periodic in its plane, so two bonded atoms may be printed a cell apart.", "the path's start": "Si37 8.32 5.52 12.53; Si40 11.05 2.84 12.71; Ge45 9.62 4.25 14.21; Ge52 7.55 3.25 15.13; Si53 10.30 4.77 16.61; Cl77 10.70 2.74 16.75; Cl81 8.42 5.20 17.39; Cl83 11.46 5.46 18.17; Cl84 12.56 5.33 15.27; Cl85 8.52 2.17 19.49", "the saddle": "Si37 8.33 5.51 12.56; Si40 11.03 2.84 12.73; Ge45 9.61 4.26 14.28; Ge52 7.47 3.27 15.13; Si53 10.06 4.50 16.93; Cl77 10.66 2.56 16.66; Cl81 8.27 5.42 17.35; Cl83 11.41 5.35 18.18; Cl84 12.50 5.32 15.21; Cl85 9.10 3.11 19.34", "the path's end": "Si37 8.29 5.55 12.38; Si40 11.08 2.78 12.54; Ge45 9.66 4.24 13.84; Ge52 7.79 3.39 15.17; Si53 10.29 6.21 20.13; Cl77 11.32 5.00 18.89; Cl81 8.31 5.92 19.87; Cl83 10.76 8.14 19.73; Cl84 12.11 5.46 15.41; Cl85 10.78 5.79 22.04"}, "notes_on_the_results": {"doubts": ["The layer is crowded, with a Cl of the reacting atom 3.12 Å from another atom's, and the energies include that strain or its relief.", "By the path's end, Si53–Cl84 parted too. The equation doesn't show that, and the energies include it."]}, "run_times": ["search for the lowest product with the learned potential PET-MAD and D3(BJ), 3 runs (82 to 85 atoms): 104 to 293 s each on 16 vCPUs (AMD EPYC).", "r²SCAN+rVV10 relaxation, with the learned potential PET-MAD choosing the steps, 14 runs (80 to 85 atoms): 36 to 1,865 s each on 16 vCPUs (AMD EPYC, Intel Xeon).", "r²SCAN+rVV10 single point, with a search for lower electronic states, 17 runs (80 to 85 atoms): 76 to 541 s each on 16 vCPUs (AMD EPYC, Intel Xeon).", "r²SCAN+rVV10 relaxation of a molecule in the DFT code, with the learned potential PET-MAD choosing the steps, 4 runs (1 to 5 atoms): 10 to 75 s each on 8 vCPUs (AMD EPYC, Intel Xeon).", "r²SCAN+rVV10 single point of a molecule in the DFT code, with a search for lower electronic states, 4 runs (1 to 5 atoms): 13 to 127 s each on 8 vCPUs (AMD EPYC, Intel Xeon).", "relaxations with the learned potential PET-MAD and D3(BJ) (84 atoms): 108 s on 8 vCPUs (Intel Xeon).", "search for the step's paths with the learned potential PET-MAD and D3(BJ) (85 atoms): 347 s on 16 vCPUs (Intel Xeon).", "starts for a second search with the learned potential PET-MAD and D3(BJ) (85 atoms): 73 s on 8 vCPUs (Intel Xeon).", "searches for saddles and their ends with a learned potential, and not DFT (85 atoms): 111 s on one shared H100.", "single points on a second search's paths with the learned potential PET-MAD and D3(BJ) (85 atoms): 72 s on 4 vCPUs (AMD EPYC).", "r²SCAN+rVV10 search for saddles and their ends in the DFT code, with the learned potential PET-MAD choosing the steps (85 atoms): 2,073 s on 16 vCPUs (AMD EPYC).", "first guesses at the step's saddles with the learned potential PET-MAD and D3(BJ) (85 atoms): 163 s on 16 vCPUs (AMD EPYC).", "relaxations with a learned potential, and not DFT (80 atoms): 11 s on one shared H100.", "checks of the proposed structures with the learned potential PET-MAD and D3(BJ) (85 atoms): 58 s on 8 vCPUs (AMD EPYC).", "rev-vdW-DF2 single point of a molecule in the DFT code, with a search for lower electronic states, 2 runs (1 to 5 atoms): 12 to 102 s each on 8 vCPUs (AMD EPYC).", "RPBE single point of a molecule in the DFT code, with a search for lower electronic states, 2 runs (1 to 5 atoms): 7 to 35 s each on 8 vCPUs (AMD EPYC).", "HSE06-D3(BJ) single point of a molecule in the DFT code, with a search for lower electronic states, 2 runs (1 to 5 atoms): 13 to 33 s each on 8 vCPUs (AMD EPYC).", "rev-vdW-DF2 single point, with a search for lower electronic states (84 atoms): 113 s on 16 vCPUs (AMD EPYC 9755).", "RPBE single point, with a search for lower electronic states (84 atoms): 66 s on 16 vCPUs (AMD EPYC).", "HSE06-D3(BJ) single point, with a search for lower electronic states (84 atoms): 31 s on one H100.", "rev-vdW-DF2 single points on 4 structures in the DFT code, with a search for lower electronic states (85 atoms): 653 s on 16 vCPUs (AMD EPYC 9755).", "RPBE single points on 4 structures in the DFT code, with a search for lower electronic states (85 atoms): 313 s on 16 vCPUs (AMD EPYC).", "HSE06-D3(BJ) single points on 4 structures in the DFT code, with a search for lower electronic states (85 atoms): 78 s on one H100.", "r²SCAN+rVV10 force constants by finite differences in the DFT code, 5 runs (80 to 85 atoms): 681 to 2,778 s each on 16 vCPUs (AMD EPYC, Intel Xeon).", "r²SCAN+rVV10 force constants by finite differences in the DFT code, 2 runs (1 to 5 atoms): 55 to 80 s each on 8 vCPUs (AMD EPYC).", "search for open lines to the bond with the learned potential PET-MAD and D3(BJ) (85 atoms): 1,254 s on 16 vCPUs (AMD EPYC).", "r²SCAN+rVV10 search for a direct attack in the DFT code, with the learned potential PET-MAD choosing the steps, 5 runs (85 atoms): 2,601 to 7,767 s each on 16 vCPUs (AMD EPYC, Intel Xeon).", "single points of a molecule or a capped cluster in HSE06-D3(BJ), ωB97M-V, r²SCAN+rVV10, in a triple-zeta basis, in the DFT code, 7 runs (1 to 23 atoms): 4 to 322 s each on 8 vCPUs (AMD EPYC, Intel Xeon)."]}